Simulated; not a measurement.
{"series": "H replaced by X (1.6 per nm², or 1/4 for each (1×1) cell of the unreconstructed face), on Si₀.₅Ge₀.₅(100)-(2×1), with one H on each dimer atom", "what_changes": "the halogen X", "about": "These values are gathered from the members' own records, and the series may have further members that aren't given here. A pair of members is compared in the methods that have both. The methods disagree on it if two put it in opposite orders, each by more than any stated margin, and it's otherwise too close to tell if one is within that margin. Signs are counted likewise. A percentage is null where the mean size is within the margin. Agreement between methods doesn't show that they're right.", "quantities": [{"quantity": "the mean energy of H(surface) + HX(g) → X(surface) + H₂(g), in eV", "methods_and_checks": ["r²SCAN+rVV10, on the lowest structures that a search on learned potentials and DFT's relaxations found. A mean or a change counts from the starting surface. RPBE, rev-vdW-DF2 and HSE06 are single points on the r²SCAN+rVV10 structures and lattice, and of those only rev-vdW-DF2 has dispersion. The cell keeps the untreated lattice, so a modified layer can be strained. Energies have no zero-point, thermal or spin–orbit terms, and none is a barrier. Against measurements, r²SCAN+rVV10 overbound atoms on metals by a mean 12% of their bonds (28% for halogens), where RPBE erred by 5%, and its shifts of levels were off by 38%. Both missed our marks. No binding energy was checked on a semiconductor."], "members": [{"member": "F", "note": "The added atoms lie on the surface, and break none of its back bonds.", "r²SCAN+rVV10": -1.04, "RPBE": -0.86, "rev-vdW-DF2": -1.0, "HSE06": -0.85}, {"member": "Cl", "note": "The added atoms lie on the surface, and break none of its back bonds.", "r²SCAN+rVV10": -0.86, "RPBE": -0.66, "rev-vdW-DF2": -0.86, "HSE06": -0.67}, {"member": "Br", "note": "The added atoms lie on the surface, and break none of its back bonds.", "r²SCAN+rVV10": -0.93, "RPBE": -0.7, "rev-vdW-DF2": -0.92, "HSE06": -0.72}, {"member": "I", "note": "The added atoms lie on the surface, and break none of its back bonds.", "r²SCAN+rVV10": -1.0, "RPBE": -0.76, "rev-vdW-DF2": -1.02, "HSE06": -0.78}], "agreement": {"margin": 0.03, "all methods": {"on_each_member's_sign": {"agree": 4, "disagree": 0}, "on_each_pair's_order": {"agree": 5, "disagree": 0, "too_close_to_tell": 1}}, "RPBE against r²SCAN+rVV10": {"on_each_member's_sign": {"agree": 4, "disagree": 0}, "on_each_pair's_order": {"agree": 6, "disagree": 0}, "mean_difference": 0.213, "mean_absolute_difference_as_percent_of_the_mean_size": 22.2, "mean_absolute_difference_in_changes_between_members_as_percent_of_their_mean_size": 34.4}, "rev-vdW-DF2 against r²SCAN+rVV10": {"on_each_member's_sign": {"agree": 4, "disagree": 0}, "on_each_pair's_order": {"agree": 5, "disagree": 0, "too_close_to_tell": 1}, "mean_difference": 0.0075, "mean_absolute_difference_as_percent_of_the_mean_size": 1.8, "mean_absolute_difference_in_changes_between_members_as_percent_of_their_mean_size": 31.1}, "HSE06 against r²SCAN+rVV10": {"on_each_member's_sign": {"agree": 4, "disagree": 0}, "on_each_pair's_order": {"agree": 6, "disagree": 0}, "mean_difference": 0.203, "mean_absolute_difference_as_percent_of_the_mean_size": 21.1, "mean_absolute_difference_in_changes_between_members_as_percent_of_their_mean_size": 18.0}}}, {"quantity": "the rise of the vacuum level over the slab's inside, in eV", "methods_and_checks": ["r²SCAN+rVV10, on the lowest structures that a search on learned potentials and DFT's relaxations found. A mean or a change counts from the starting surface. RPBE, rev-vdW-DF2 and HSE06 are single points on the r²SCAN+rVV10 structures and lattice, and of those only rev-vdW-DF2 has dispersion. The cell keeps the untreated lattice, so a modified layer can be strained. Energies have no zero-point, thermal or spin–orbit terms, and none is a barrier. Against measurements, r²SCAN+rVV10 overbound atoms on metals by a mean 12% of their bonds (28% for halogens), where RPBE erred by 5%, and its shifts of levels were off by 38%. Both missed our marks. No binding energy was checked on a semiconductor."], "members": [{"member": "F", "r²SCAN+rVV10": 0.35, "RPBE": 0.32, "rev-vdW-DF2": 0.33, "HSE06": 0.38}, {"member": "Cl", "r²SCAN+rVV10": 0.36, "RPBE": 0.35, "rev-vdW-DF2": 0.35, "HSE06": 0.39}, {"member": "Br", "r²SCAN+rVV10": 0.36, "RPBE": 0.33, "rev-vdW-DF2": 0.33, "HSE06": 0.38}, {"member": "I", "r²SCAN+rVV10": 0.53, "RPBE": 0.5, "rev-vdW-DF2": 0.49, "HSE06": 0.56}], "agreement": {"margin": 0.03, "all methods": {"on_each_member's_sign": {"agree": 4, "disagree": 0}, "on_each_pair's_order": {"agree": 3, "disagree": 0, "too_close_to_tell": 3}}, "RPBE against r²SCAN+rVV10": {"on_each_member's_sign": {"agree": 4, "disagree": 0}, "on_each_pair's_order": {"agree": 3, "disagree": 0, "too_close_to_tell": 3}, "mean_difference": -0.025, "mean_absolute_difference_as_percent_of_the_mean_size": 6.2, "mean_absolute_difference_in_changes_between_members_as_percent_of_their_mean_size": 11.1}, "rev-vdW-DF2 against r²SCAN+rVV10": {"on_each_member's_sign": {"agree": 4, "disagree": 0}, "on_each_pair's_order": {"agree": 3, "disagree": 0, "too_close_to_tell": 3}, "mean_difference": -0.025, "mean_absolute_difference_as_percent_of_the_mean_size": 6.2, "mean_absolute_difference_in_changes_between_members_as_percent_of_their_mean_size": 18.5}, "HSE06 against r²SCAN+rVV10": {"on_each_member's_sign": {"agree": 4, "disagree": 0}, "on_each_pair's_order": {"agree": 3, "disagree": 0, "too_close_to_tell": 3}, "mean_difference": 0.0275, "mean_absolute_difference_as_percent_of_the_mean_size": 6.9, "mean_absolute_difference_in_changes_between_members_as_percent_of_their_mean_size": 5.6}}}, {"quantity": "the energy to take off SiX(g), in eV", "methods_and_checks": ["r²SCAN+rVV10. Each value is one local removal from the lowest structure that a search found, with ligands from within 5 Å. What stays behind was only relaxed, so a value is an upper bound, and can jump by several eV between members with the atom that was within reach and how well its hole heals. All the methods share those structures, so their agreement doesn't make such a jump a trend in etching. None has been checked against a measurement. RPBE, rev-vdW-DF2 and HSE06 are single points on the r²SCAN+rVV10 structures and lattice, and of those only rev-vdW-DF2 has dispersion. The cell keeps the untreated lattice, so a modified layer can be strained. Energies have no zero-point, thermal or spin–orbit terms, and none is a barrier."], "members": [{"member": "F", "note": "Bonds cut: 3 Ge–Si. It had 1 of its 1 ligand already.", "r²SCAN+rVV10": 5.71, "RPBE": 4.53, "rev-vdW-DF2": 5.03, "HSE06": 5.52}, {"member": "Cl", "note": "Bonds cut: 3 Ge–Si. It had 1 of its 1 ligand already.", "r²SCAN+rVV10": 5.77, "RPBE": 4.53, "rev-vdW-DF2": 5.14, "HSE06": 5.54}, {"member": "Br", "note": "Bonds cut: 2 Ge–Si and 1 Si–Si. It had 1 of its 1 ligand already.", "r²SCAN+rVV10": 6.12, "RPBE": 4.93, "rev-vdW-DF2": 5.54, "HSE06": 5.92}], "agreement": {"margin": 0.03, "all methods": {"on_each_member's_sign": {"agree": 3, "disagree": 0}, "on_each_pair's_order": {"agree": 2, "disagree": 0, "too_close_to_tell": 1}}, "RPBE against r²SCAN+rVV10": {"on_each_member's_sign": {"agree": 3, "disagree": 0}, "on_each_pair's_order": {"agree": 2, "disagree": 0, "too_close_to_tell": 1}, "mean_difference": -1.2, "mean_absolute_difference_as_percent_of_the_mean_size": 20.5, "mean_absolute_difference_in_changes_between_members_as_percent_of_their_mean_size": 14.6}, "rev-vdW-DF2 against r²SCAN+rVV10": {"on_each_member's_sign": {"agree": 3, "disagree": 0}, "on_each_pair's_order": {"agree": 3, "disagree": 0}, "mean_difference": -0.63, "mean_absolute_difference_as_percent_of_the_mean_size": 10.7, "mean_absolute_difference_in_changes_between_members_as_percent_of_their_mean_size": 24.4}, "HSE06 against r²SCAN+rVV10": {"on_each_member's_sign": {"agree": 3, "disagree": 0}, "on_each_pair's_order": {"agree": 2, "disagree": 0, "too_close_to_tell": 1}, "mean_difference": -0.207, "mean_absolute_difference_as_percent_of_the_mean_size": 3.5, "mean_absolute_difference_in_changes_between_members_as_percent_of_their_mean_size": 9.8}}}]}